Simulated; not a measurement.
{"formula": "Ba2GeSe4", "space_group": "P2_1/m", "property": "electric field gradients and quadrupole couplings", "method": {"name": "r²SCAN+rVV10", "program": "dft", "known_error": "In our tests on 74 crystals, 83 quadrupole couplings of various elements lay typically 10% from the measured ones, and within 25% four times in five, though small ones can be far off."}, "notes": ["The gradients are for atoms at rest. Vzz is the tensor's principal value of largest size. A coupling is the size of eQVzz/h, for the isotope's tabulated quadrupole moment Q (Stone, IAEA, INDC(NDS)-0833, 2021). A site's number counts its element's sites in the structure's order.", "The remaining notes are on the crystal's structure and ground state.", "The gap in r²SCAN+rVV10 is typically 20 to 30% too narrow, by our tests."], "caution": "Some of these results are doubtful; see the notes after them.", "structure": {"cell": {"a": 7.001, "b": 7.081, "c": 9.173, "beta": 109.15}, "sites": [["Ba", "2e", 0.2135, 0.25, 0.0463], ["Ba", "2e", 0.2852, 0.25, 0.577], ["Ge", "2e", 0.7934, 0.25, 0.2111], ["Se", "2e", 0.5866, 0.25, 0.3681], ["Se", "2e", 0.6311, 0.25, 0.9409], ["Se", "4f", 0.0114, 0.5097, 0.2735]], "relaxed_in": "r²SCAN+rVV10", "starting_structure": "a measured one from the Crystallography Open Database"}, "values": {"sites": {"Ba1": {"Vzz_1e21_V_per_m2": -7.38, "asymmetry": 0.07, "Vzz_axis": "at 24° to its shortest bond (to Se)", "isotope": "137Ba", "quadrupole_coupling_size_MHz": 42.1, "highest_NQR_line_MHz": 21.1}, "Ba2": {"Vzz_1e21_V_per_m2": 4.06, "asymmetry": 0.23, "Vzz_axis": "at 66° to its shortest bond (to Se)", "isotope": "137Ba", "quadrupole_coupling_size_MHz": 23.2, "highest_NQR_line_MHz": 11.7}, "Ge": {"Vzz_1e21_V_per_m2": 1.72, "asymmetry": 0.89, "isotope": "73Ge", "quadrupole_coupling_size_MHz": 8.15, "highest_NQR_line_MHz": 1.27}, "Se1": {"Vzz_1e21_V_per_m2": 32.6, "asymmetry": 0.22}, "Se2": {"Vzz_1e21_V_per_m2": 32.8, "asymmetry": 0.09}, "Se3": {"Vzz_1e21_V_per_m2": 31.8, "asymmetry": 0.04}}}, "ground_state": {"method": "r²SCAN+rVV10", "program": "dft", "energy_above_hull_meV_per_atom": 0, "magnetic_order": "none"}, "notes_on_the_results": {"notes": ["Where the asymmetry is near 1, Vzz's sign and axis say little."]}, "run_times": {"this_property": ["r²SCAN+rVV10 single point with electric field gradients (14 atoms, 96 k-points): 15 s on 16 vCPUs (AMD EPYC)."]}}